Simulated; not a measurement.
{"formula": "CaAu5Al", "space_group": "I-4m2", "property": "plasma frequency and Fermi velocity", "method": {"name": "r²SCAN", "program": "The DFT code and BoltzTraP2 26.3.1", "known_error": "In our tests on 28 metals, its plasma frequencies missed the measured ones by 13% in the median and were mostly too high, most of all in the magnets Fe and FeSn, at 1.7 and 2.6 times the measured."}, "notes": ["BoltzTraP2 interpolated the bands from 2615 irreducible k-points. The sums over the Fermi surface are at 300 K, without spin–orbit coupling. The plasma frequency is Drude's, unscreened. All electrons are taken to have one mean free path λ, which isn't calculated. Correlations that make electrons heavier are left out."], "structure": {"cell": {"a": 7.071, "c": 5.288}, "sites": [["Ca", "2a", 0, 0, 0], ["Au", "2c", 0, 0.5, 0.25], ["Au", "8g", 0.3021, 0.3021, 0], ["Al", "2d", 0, 0.5, 0.75]], "relaxed_in": "r²SCAN", "starting_structure": "a calculated one, made by putting other elements into a structure from the Materials Project or the Crystallography Open Database and relaxing it with the learned potential PET-OMat"}, "values": {"plasma_frequency_eV": 4.79, "rms_fermi_velocity_1e5_m_per_s": 6.88, "resistivity_times_mean_free_path_1e-16_ohm_m2": 16.8, "lowest_plasma_frequency_eV": 4.66, "highest_plasma_frequency_eV": 4.86, "resistivity_times_mean_free_path_along_best_axis_1e-16_ohm_m2": 16.1, "resistivity_times_mean_free_path_along_worst_axis_1e-16_ohm_m2": 18.4}, "ground_state": {"method": "r²SCAN", "program": "dft", "energy_above_hull_meV_per_atom": 13, "magnetic_order": "none"}, "notes_on_the_results": {"notes": ["The plasma frequency is 4.86 eV in the ab plane and 4.66 along c, with a root mean square of 4.79. On their own k-mesh, these sums have 0.35 states per eV and atom at the Fermi level.", "The resistivity times λ is 16.1 × 10⁻¹⁶ Ω m² in the ab plane and 18.4 along c, with a harmonic mean of 16.8."]}, "run_times": {"this_property": ["r²SCAN single point with band energies, 2 runs (7 atoms, 320 k-points): 22 s (bands at 75 k-points) and 36 s (bands at 196 k-points) on 4 vCPUs (AMD EPYC).", "r²SCAN single point with band energies, 8 runs (7 atoms, 320 k-points): from 17 s (bands at 320 k-points) to 40 s (bands at 1,308 k-points) on 16 vCPUs (AMD EPYC), summing to 3.4 min.", "BoltzTraP2, band interpolation and Boltzmann transport, 5 runs (7 atoms, 5 bands): from 9 s (75 irreducible k-points) to 48 s (2,615 irreducible k-points) on 4 vCPUs (AMD EPYC), summing to 90 s.", "Together these used 65 vCPU-minutes."]}}